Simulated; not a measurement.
{"formula": "C12H10Li2N4O10", "space_group": "P2_1/m", "property": "refractive index and optical absorption", "method": {"name": "r²SCAN+rVV10 by independent particles, moved to HSE06's gap, without excitons, local fields, phonons or spin–orbit coupling", "program": "dft", "known_error": "In our tests on 54 crystals with direct gaps over 1.2 eV, it missed the refractive index measured below the gap by 3% on average, while Abbe numbers were about a quarter too high, and absorption near the edge was often only half the measured."}, "notes": ["Local fields would lower the index and the absorption most for light polarised perpendicular to its layers. In our tests on four layered semiconductors, that index less the one within the layers was 0.2 to 0.6 too high, so a large birefringence may be half the real one, and a small one many times too small or of the wrong sign.", "The onsets share the error of HSE06's gap. In our tests on 150 semiconductors to which it gave 1 to 4 eV, HSE06 missed the measured gap by 0.3 eV on average, and was up to about 1 eV too narrow in ionic ones.", "Coordinates of k are in the reciprocal axes of the conventional cell.", "The remaining notes are on the crystal's structure and ground state.", "The gap in r²SCAN+rVV10 is typically 20 to 30% too narrow, by our tests."], "values": {"refractive_index_at_long_wavelengths": 1.74, "electronic_permittivity": 3.04, "refractive_index_at_589_nm": 1.78, "refractive_index_at_589_nm_by_polarisation": {"at 27° from a": 1.49, "at 17° from c": 1.86, "along b": 1.96}, "birefringence_at_long_wavelengths": 0.421, "birefringence_at_589_nm": 0.462, "abbe_number": 27, "onset_of_direct_absorption_at_1_per_μm_eV": 4.13, "onset_above_band_gap_eV": 0.21, "onset_of_direct_absorption_at_10_per_μm_eV": 5.01, "direct_absorption_at_589_nm_per_μm": 0, "efficiency_of_an_ideal_solar_cell_0.5_μm_thick_by_direct_absorption_percent": 0.0}, "structure": {"cell": {"a": 3.428, "b": 12.061, "c": 8.392, "beta": 100.73}, "sites": [["Li", "2e", 0.1343, 0.25, -0.0014], ["C", "4f", 0.1984, 0.0529, 0.7869], ["C", "4f", 0.2587, 0.1552, 0.6918], ["C", "4f", 0.3526, 0.1554, 0.5372], ["O", "2e", 0.6948, 0.25, 0.1205], ["O", "4f", 0.0921, 0.0762, 0.9231], ["O", "4f", 0.2468, 0.5398, 0.7325], ["N", "2e", 0.2122, 0.25, 0.766], ["N", "2e", 0.3996, 0.25, 0.4606], ["H", "2a", 0, 0, 0], ["H", "4f", 0.2774, 0.6845, 0.8095], ["H", "4f", 0.3901, 0.0796, 0.4728]], "relaxed_in": "r²SCAN+rVV10", "starting_structure": "a measured one from the Crystallography Open Database"}, "ground_state": {"method": "r²SCAN+rVV10", "program": "dft", "energy_above_hull_meV_per_atom": 178, "magnetic_order": "none"}, "notes_on_the_results": {"notes": ["Every transition is moved up by 1.27 eV, which makes the least direct gap 4.05 eV, as in HSE06. The band gap in HSE06 is 3.93 eV, and without phonons nothing is absorbed between the two.", "The transition across r²SCAN+rVV10's least direct gap, at the zone-boundary point k = (0.5, 0, 0), is forbidden or nearly so: its Kane energy 2|p|²/m is under 0.01 eV. The first transition at that point whose mean Kane energy is 1 eV or more lies 1.52 eV higher.", "Some polarisation reaches 1 per μm at 4.11 eV, and at 5.03 eV all of them do, a spread of 0.92 eV. The first polarisation lies at 30° from a and the last at 10° from c, 80° apart. In between, the strongest absorption falls back to 1.0 per μm, at 4.54 eV.", "Up to 11 eV, the mean ε₂, smoothed, has 5 peaks, of which the lowest in energy and the most prominent are 3.7 at 5.5 eV, 3.2 at 6.0 eV, 2.7 at 7.3 eV and 1.5 at 9.9 eV.", "The remaining notes are on the crystal's structure and ground state.", "Its volume ends 7% smaller than in the measured structure from which it began. The calculation leaves out thermal and zero-point expansion."]}, "run_times": {"this_property": ["HSE06 single point with band energies (38 atoms, 28 k-points, bands at 7 k-points): 40 s on 16 vCPUs (AMD EPYC).", "r²SCAN+rVV10 single point with independent-particle optics, 2 runs (38 atoms, 48 k-points): 24 s (1 k-point for the optics, 52 empty bands) and 5.0 min (87 empty bands) on 16 vCPUs.", "Together these used 98 vCPU-minutes."]}}